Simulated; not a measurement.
{"formula": "Sr2Np2N5", "space_group": "Ima2", "property": "effective masses", "method": {"name": "r²SCAN without spin–orbit coupling or phonons, as the bare bands' conductivity masses, averaged over each edge's carriers at 300 K", "program": "The DFT code and BoltzTraP2 26.3.1"}, "notes": ["A carrier's mass is the harmonic mean over directions.", "The distance to the next band is the least at one k-point, among the states within 0.1 eV of the edge.", "The moments are held in their order, which a real crystal may have lost at 300 K. Another order, even of nearly the same energy, can halve or double a heavy mass.", "Values are capped at 50 mₑ. A heavier mass is only rough, and the interpolation's noise can make it far too light.", "In reality an actinide's 5f bands are much changed by spin–orbit coupling and by correlation, which are left out, so the figures for any edge that is made of them are only a rough guide.", "The remaining notes are on the crystal's structure and ground state.", "A partly filled 5f shell has several states in r²SCAN, and a calculation can end in one that is up to 0.1 eV per atom above the lowest, with another gap and another ranking of the magnetic orders.", "The ground state's moments on neptunium are the spins alone, without the orbital moments that spin–orbit coupling brings. The real moments on neptunium, and their order, may be quite different, or they may vanish.", "r²SCAN puts the filled 5f levels of neptunium too high and the empty ones too low, so the real gap may be much wider than r²SCAN's.", "With spin–orbit coupling a gap in r²SCAN is usually too narrow, so it needn't be nearer the real one than the gap without.", "r²SCAN can choose the wrong magnetic order, or give one to a crystal that really has none."], "caution": "Some of these results are doubtful; see the notes after them.", "values": {"electron_mass_mₑ": 8.5, "electron_masses_by_direction_mₑ": {"along a": 5.7, "along c": 6.3, "along b": "over 50"}, "electron_density_of_states_mass_mₑ": 8.2, "effective_density_of_conduction_states_at_300_K_per_cm3": 5.9e+20, "distance_to_the_next_conduction_band_of_its_spin_eV": 0.0, "hole_mass_mₑ": 7.4, "hole_masses_by_direction_mₑ": {"along b": 3.6, "along c": 8.8, "along a": "over 50"}, "hole_density_of_states_mass_mₑ": 6.8, "effective_density_of_valence_states_at_300_K_per_cm3": 4.5e+20, "distance_to_the_next_valence_band_of_its_spin_eV": 0.0}, "structure": {"cell": {"a": 17.277, "b": 5.894, "c": 5.866}, "sites": [["Sr", "8c", 0.1117, 0.0005, 0], ["Np", "4a", 0, 0, 0.495], ["Np", "4b", 0.25, 0.0375, 0.4809], ["N", "4b", 0.25, 0.1119, 0.1087], ["N", "8c", 0.0011, 0.249, 0.2441], ["N", "8c", 0.1339, 0.5043, 0.9909]], "relaxed_in": "r²SCAN", "starting_structure": "a calculated one from the Alexandria database"}, "ground_state": {"method": "r²SCAN", "program": "dft", "energy_above_hull_meV_per_atom": 0, "magnetic_order": "antiferromagnetic"}, "notes_on_the_results": {"notes": ["Electrons: 5.69 mₑ along a, 6.29 along c and 55 along b, with a harmonic mean of 8.50. Their density-of-states mass, with all bands and valleys, is 8.21 mₑ. At the edge's own wavevector, the next band of its spin lies 0.08 eV higher. Among the states within 0.1 eV of the edge, that vertical distance falls to zero.", "Holes: 3.58 mₑ along b, 8.79 along c and 95 along a, with a harmonic mean of 7.43. Their density-of-states mass, with all bands and valleys, is 6.85 mₑ. At the edge's own wavevector, the next band of its spin lies 0.02 eV lower. Among the states within 0.1 eV of the edge, that vertical distance falls to zero.", "HSE06 puts a band edge in another valley, so the masses may differ from these.", "The gap of these bands, 1.01 eV, is well under HSE06's, 1.80, so their edges may be other states than the real ones, or have other shapes.", "The magnetic cell is twice as large as the crystal's primitive cell. That folds the bands, so the next band can be the same one, brought from another wavevector.", "The remaining notes are on the crystal's structure and ground state.", "The ground state's band edges weren't searched for again with spin–orbit coupling, so its gap with that may be too wide."], "on_the_method": {"known_error": "We have no test on magnets or on bands as narrow as its electrons' and holes', whose masses depend strongly on the functional, and whose real carriers often hop as small polarons."}}, "run_times": {"this_property": ["r²SCAN single point with band energies, 8 runs (36 atoms, 80 k-points, spin-polarised): from 6.9 min (bands at 2 k-points) to 26 min (bands at 160 k-points) on 16 vCPUs (Intel Xeon), summing to 2.0 h.", "BoltzTraP2, band interpolation and Boltzmann transport (36 atoms, 44 bands, 282 irreducible k-points): 7 s on 4 vCPUs (AMD EPYC).", "Together these used 31 vCPU-hours."]}}